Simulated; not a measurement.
{"formula": "Ca(BF4)3", "space_group": "P6_3/m", "property": "Bader charges", "method": {"name": "r²SCAN, with Bader's analysis of the density", "program": "our DFT code", "known_error": "In our tests on over 100 crystals, our DFT code's and VASP's mean charges of an element differed by 0.01 e in the median, and by about 0.3 e at most, in perchlorates, where our DFT code's match a calculation with all the electrons."}, "notes": ["Sites are numbered by element in the order of the structure's list, and are given only where an element's atoms differ by 0.05 e or more.", "A Bader charge is not an oxidation state: in a salt it's usually smaller, and in an alloy it also counts how the atoms share the space.", "Our own script averages the atoms' charges, and gives any maximum of the density on a bond between two like atoms of a non-metal or metalloid to those atoms.", "Electrons between the atoms, as in an electride, count as an atom's unless the density has a maximum there.", "The remaining notes are on the crystal's structure and ground state.", "r²SCAN can give a metal moments that are too large, or that the real one lacks, and can choose the wrong order."], "caution": "The crystal's structure or ground state is in some doubt; see the notes after the results.", "values": {"mean_charges_e": {"Ca": 1.77, "B": 2.52, "F": -0.78}, "charges_of_unlike_sites_e": {"F1": -0.85, "F2": -0.69, "F3": -0.79}, "mean_basin_volumes_Å3": {"Ca": 11.3, "B": 1.0, "F": 14.7}}, "structure": {"cell": {"a": 8.893, "c": 5.846}, "sites": [["Ca", "2c", "1/3", "2/3", 0.25], ["B", "6h", 0.392, 0.0967, 0.25], ["F", "6h", 0.0285, 0.4712, 0.25], ["F", "6h", 0.2138, 0.0228, 0.25], ["F", "12i", 0.2024, 0.7433, 0.5545]], "relaxed_in": "r²SCAN", "starting_structure": "a calculated one from the Alexandria database"}, "ground_state": {"method": "r²SCAN", "program": "our DFT code", "energy_above_hull_meV_per_atom": 59, "magnetic_order": "ferromagnetic", "kind_of_order_is_decided_in_this_method": false}, "notes_on_the_results": {"notes": ["The basins leave out 4% of the cell, where the density is under 0.001 electrons per bohr³.", "The remaining notes are on the crystal's structure and ground state.", "The crystal's relaxation moved far from the starting structure.", "The magnetic order is undecided, since a rougher run with opposed spins, which are slight within the atomic spheres, ended near or below parallel spins and wasn't followed up.", "The ground state's Fermi level lies less than 0.1 eV below a gap of about 9.7 eV, with 2 holes between them for every 32 atoms. The crystal's carriers and moments are those of holes in its anions' p bands. A functional without exact exchange spreads such holes too far, and so can a hybrid on the same symmetric structure. A real crystal would probably trap them, on single anions or in bonds between two, and not be a magnetic metal."]}, "run_times": {"this_property": ["Our DFT code, r²SCAN single point with Bader charges (32 atoms, 324 k-points, spin-polarised): 55 s on 16 vCPUs (AMD EPYC)."]}}